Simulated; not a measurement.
{"formula": "NbC", "space_group": "Fm-3m", "property": "sound speeds, the Debye temperature, and rough estimates of the thermal conductivity", "method": {"name": "Christoffel's equation for sound, starting from the crystal as relaxed in PBE", "program": "dft", "run_in": "PBE", "by_quantity": ["Debye temperature, longitudinal speed of sound, transverse speed of sound: PBE, from the elastic constants"], "in_general": "The elastic constants, from strained cells in the ground state's own method, give the speeds and the Debye temperature. Cahill's model gives the conductivity of a glass, and Slack's formula a rough one for the crystal, with no scattering calculated and the anharmonicity guessed from Poisson's ratio. In our test on 51 measured crystals, with r²SCAN's elastic constants, Slack's was typically off by a factor of 2.6, either way. The ground state's own program gives the stresses. Our own scripts fit the elastic constants to them, and apply the published formulas."}, "structure": {"cell": {"a": 4.485}, "sites": [["Nb", "4a", 0, 0, 0], ["C", "4b", 0.5, 0.5, 0.5]], "relaxed_in": "PBE", "starting_structure": "a measured one from the Crystallography Open Database"}, "values": {"longitudinal_sound_speed_of_a_polycrystal_in_km/s": 8.63, "shear_sound_speed_of_a_polycrystal_in_km/s": 5.15, "Debye_mean_of_the_sound_speeds_in_km/s": 5.67, "highest_sound_speed_in_any_direction_in_km/s": 9.26, "lowest_sound_speed_in_any_direction_in_km/s": 4.7, "acoustic_impedance_of_a_polycrystal_in_MRayl": 66.7, "Debye_temperature_from_the_elastic_constants_in_K": 753, "least_lattice_thermal_conductivity_at_300_K_by_Cahill's_model_in_W/(m_K)": 1.5, "lattice_thermal_conductivity_at_300_K_by_Slack's_formula_in_W/(m_K)": null}, "notes_on_the_results": {"notes": ["Sound, from the elastic constants by the DFT code's PBE: in a polycrystal 8.63 km/s lengthwise and 5.15 in shear, from a bulk modulus of 302 GPa, a shear modulus of 205 GPa and a density of 7.72 g/cm³. Its acoustic impedance is 66.7 MRayl.", "The three waves' speeds in km/s are 9.26, 4.70 and 4.70 along a. Over all directions they range from 4.70 to 9.26.", "Debye temperature: 753 K, from a mean speed of 5.67 km/s, which is over the single crystal's directions and weights the slowest waves most.", "Cahill's model gives 1.50 W/(m K) at 300 K for the conductivity that its lattice would have as a glass, which is roughly the least that it could have.", "In PBE it is a metal, whose electrons carry and scatter heat, so Slack's estimate is left out."]}, "run_times": {"this_calculation": ["PBE relaxation in a fixed cell for the elastic constants, 2 runs (2 atoms, 26×26×26 k-mesh, 1 step): 4 to 12 s each on 16 vCPUs (Intel Xeon)."]}}